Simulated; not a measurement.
{"formula": "La2(SeO4)3", "space_group": "R-3c", "property": "large polarons", "method": {"name": "r²SCAN, by Fröhlich's model and Feynman's solution of it, from the band masses, the Born charges and the vibrations at Γ", "program": "dft", "known_error": "In our tests on six simple semiconductors and halides, the electrons' coupling lay within 20% of the value that follows from measurements in five (listed by Devreese, arXiv:cond-mat/0004497) and was half of it in CuCl (whose measured phonon we took from memory), and holes, edges of d or f bands and compounds of Pb, Bi or Po weren't tested."}, "notes": ["Spin–orbit coupling is left out. Where an edge is made of the levels of Se, other than s levels, it can change that carrier's mass severalfold, and the other values change with the mass.", "Masses are in electron masses, at the polar phonons' energy from each band edge, and α is the Fröhlich coupling. The model leaves out short-range forces, which can trap a carrier whatever its α.", "Here k is in the reciprocal vectors of the cell that is given.", "The remaining notes are on the crystal's structure and ground state.", "The gap in r²SCAN is typically 20 to 30% too narrow, by our tests."], "caution": "Some of these results are doubtful; see the notes after them.", "structure": {"cell": {"a": 10.018, "c": 25.854}, "sites": [["La", "12c", 0, 0, 0.1426], ["Se", "18e", 0.2806, 0, 0.25], ["O", "36f", 0.0338, 0.2161, 0.9065], ["O", "36f", 0.0323, 0.2033, 0.1992]], "relaxed_in": "r²SCAN", "starting_structure": "a guess, made by putting other elements into another crystal's structure, and relaxing or resizing it with learned potentials"}, "values": {"electron_frohlich_coupling": null, "electron_polaron_binding_meV": null, "electron_polaron_mass_m_e": null, "hole_frohlich_coupling": 13.9, "hole_polaron_binding_meV": null, "hole_polaron_mass_m_e": null, "mean_longitudinal_polar_phonon_meV": 48}, "ground_state": {"method": "r²SCAN", "program": "dft", "energy_above_hull_meV_per_atom": 31, "magnetic_order": "none"}, "notes_on_the_results": {"notes": ["ε∞ is 2.42 and ε₀ is 6.57, and 1/ε∞ − 1/ε₀, as a mean over directions, is 0.261. The longitudinal polar modes that screen most lie between 31 and 120 meV. One mean stands for them only roughly.", "Electrons, at the zone-boundary point k = (0, 0.5, 1): the conductivity mass is 1.7, and α uses ⟨√m⟩² = 1.4. Summed over the polar modes, α is 5.59, and with a mean phonon of 48 meV the length √(ħ/2mω) is 7.4 Å. The polaron is bound by 297 meV, and its mass is 9.4. The polaron's binding and mass are unsure, since so strongly coupled a carrier may well trap itself and hop, which a large polaron's model doesn't describe. None of these numbers for the electrons counts as a value, since in r²SCAN another valley at Γ, or a flat stretch of the band, lies within 0.05 eV of their edge, and the model leaves that out.", "Holes, at the zone-boundary point k = (0, 0.5, 1): the conductivity mass is 8.7, and α uses ⟨√m⟩² = 8.9. Summed over the polar modes, α is 13.90, and with a mean phonon of 48 meV the length √(ħ/2mω) is 3.0 Å. The polaron is bound by 1120 meV, and its mass is 6800. With the band's anisotropy, the coupling adds to the polaron's mass, to first order, as α = 16.93 would in a round band. By direction and band, the masses run from about 3.3 to 46 or more, so one mass stands for them only roughly. The polaron's binding and mass count as no value, since so strongly coupled a carrier may well trap itself and hop, which a large polaron's model doesn't describe.", "Each band within 0.12 eV of an edge is calculated out to 0.4 Å⁻¹ from it, and interpolated smoothly between the calculated directions. The conductivity mass is from the carriers' mean squared speed in those bands, by Boltzmann's weights. Their kT is set to two fifths of the phonons' energy, so that a parabolic band's current would be carried at that energy.", "For the coupling and the range of masses, a band is taken as a parabola in each direction, which understates α and the polaron's mass where it flattens further out. Where it doesn't reach the phonons' energy, the parabola is fitted where it comes nearest to that, and is rough. In the coupling, a split-off band counts by its Boltzmann factor at 300 K, or is left out if it's over 0.04 eV away and flat in some direction. A polaron's mass is the conductivity mass times the factor that Feynman's whole solution gives for the ellipsoid that best fits its band.", "The lowest vibration at Γ, at 7 cm⁻¹, is too near zero to tell whether the crystal would distort.", "The remaining notes are on the crystal's structure and ground state.", "The crystal lies 31 meV per atom above another structure of this formula, one built by analogy with a form of Pr₂S₃O₁₂, in space group C2/c."]}, "run_times": {"this_property": ["r²SCAN DFPT Γ-point phonons, permittivity and Born charges with their ground state (34 atoms, 16 k-points, further k-points of its own for the field's response): 1.8 min on 16 vCPUs (AMD EPYC).", "r²SCAN single point with band energies (34 atoms, 16 k-points, bands at 98 k-points): 44 s on 16 vCPUs (AMD EPYC).", "r²SCAN single point with band energies, 2 runs (34 atoms, 16 k-points, bands at 3 k-points): 16 to 18 s each on 4 vCPUs (AMD EPYC).", "Together these used 43 vCPU-minutes."]}}